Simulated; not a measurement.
{"formula": "Ag3Sb4Te8", "space_group": "C2/m", "property": "Mössbauer parameters", "of": {"nucleus": "121Sb"}, "method": {"name": "r²SCAN+rVV10", "program": "dft", "known_error": "In our tests its isomer shifts missed 16 measured ones by 0.5 mm/s on average, and its quadrupole couplings missed 83 measured ones of various elements, three of them Sb's, by 10% in the median."}, "notes": ["The parameters are for atoms at rest. Velocities are for the γ ray of 37.13 keV. The coupling is eQVzz, for the ground level's tabulated quadrupole moment Q of −543 mb (Stone, IAEA, INDC(NDS)-0833, 2021). A site's number counts its element's sites in the structure's order.", "The isomer shift is against InSb, from the density at the nucleus by a straight line that is fitted to the measured shifts of 16 sites. In our tests that line put InSb itself at +0.47 mm/s, and not at zero. How well it ranks similar crystals hasn't been tested.", "Spin–orbit coupling is left out, which can move the gradients at and beside Sb and Te. In our tests it moved some heavy elements' by next to nothing, and Bi's in Bi₂Se₃ by over half.", "Where the asymmetry is near 1, the signs and Vzz's axis say little."], "caution": "Some of these results are doubtful; see the notes after them.", "structure": {"cell": {"a": 11.987, "b": 12.041, "c": 8.497, "beta": 134.65}, "sites": [["Ag", "2a", 0, 0, 0], ["Ag", "4e", 0.25, 0.25, 0], ["Sb", "2b", 0, 0.5, 0], ["Sb", "2c", 0, 0, 0.5], ["Sb", "4f", 0.25, 0.25, 0.5], ["Te", "4g", 0, 0.246, 0], ["Te", "4h", 0, 0.254, 0.5], ["Te", "4i", 0.248, 0, 0.0053], ["Te", "4i", 0.2525, 0, 0.492]], "relaxed_in": "r²SCAN+rVV10", "starting_structure": "a calculated one from the Alexandria database"}, "values": {"sites": {"Sb1": {"isomer_shift_mm_per_s": -5.52, "quadrupole_coupling_mm_per_s": 1.83, "Vzz_1e21_V_per_m2": -4.17, "asymmetry": 0.44, "Vzz_axis": "at 16° to its shortest bond (to Te)"}, "Sb2": {"isomer_shift_mm_per_s": -5.98, "quadrupole_coupling_mm_per_s": 2.34, "Vzz_1e21_V_per_m2": -5.34, "asymmetry": 0.85, "Vzz_axis": "towards a neighbouring Te"}, "Sb3": {"isomer_shift_mm_per_s": -4.45, "quadrupole_coupling_mm_per_s": -1.35, "Vzz_1e21_V_per_m2": 3.09, "asymmetry": 0.14, "Vzz_axis": "at 64° to its shortest bond (to Te)"}}, "mean_isomer_shift_mm_per_s": -5.1}, "ground_state": {"method": "r²SCAN+rVV10", "program": "dft", "energy_above_hull_meV_per_atom": 45, "magnetic_order": "none"}, "notes_on_the_results": {"notes": ["At Sb3, a coarser mesh of k-points changes the quadrupole coupling by 0.29 mm/s.", "By Löwdin's projections, Sb1's valence shell holds 1.90 s and 2.77 p electrons, of which the p orbital along the axis of Vzz holds 0.94 electrons, and the two across it 0.91 each on average; Sb2's valence shell holds 1.92 s and 2.73 p electrons, of which the p orbital along the axis of Vzz holds 0.93 electrons, and the two across it 0.90 each on average; Sb3's valence shell holds 1.85 s and 2.90 p electrons, of which the p orbital along the axis of Vzz holds 0.94 electrons, and the two across it 0.98 each on average. These counts move charge from anions to cations, so they compare only between sites with like neighbours, and to about 0.03 electron. In our tests an imbalance of under 0.2 electron followed the gradient poorly. In a few test crystals an s electron was worth about −19 mm/s of shift, and a p electron +1."]}, "run_times": {"this_property": ["r²SCAN+rVV10 single point with electric field gradients, 2 runs (15 atoms): 24 s (200 k-points) and 51 s (432 k-points) on 16 vCPUs.", "r²SCAN+rVV10 single point (15 atoms, 200 k-points): 27 s on 16 vCPUs (AMD EPYC).", "Together these used 27 vCPU-minutes."]}}